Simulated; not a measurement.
{"formula": "Hf6NiRu5", "space_group": "Immm", "property": "Bader charges", "method": {"name": "r²SCAN, with Bader's analysis of the density", "program": "our DFT code", "known_error": "In our tests on over 100 crystals, our DFT code's and VASP's mean charges of an element differed by 0.01 e in the median, and by about 0.3 e at most, in perchlorates, where our DFT code's match a calculation with all the electrons."}, "notes": ["Sites are numbered by element in the order of the structure's list, and are given only where an element's atoms differ by 0.05 e or more.", "A Bader charge is not an oxidation state: in a salt it's usually smaller, and in an alloy it also counts how the atoms share the space.", "Our own script averages the atoms' charges, and gives any maximum of the density on a bond between two like atoms of a non-metal or metalloid to those atoms.", "Electrons between the atoms, as in an electride, count as an atom's unless the density has a maximum there.", "The values leave out spin–orbit coupling.", "The remaining notes are on the crystal's structure and ground state.", "r²SCAN can give a metal moments that are too large, or that the real one lacks, and can choose the wrong order."], "values": {"mean_charges_e": {"Hf": 1.55, "Ni": -1.0, "Ru": -1.66}, "charges_of_unlike_sites_e": {"Ru1": -1.72, "Ru2": -1.73, "Ru3": -1.56}, "mean_basin_volumes_Å3": {"Hf": 13.1, "Ni": 16.4, "Ru": 21.2}}, "structure": {"cell": {"a": 4.559, "b": 6.445, "c": 13.682}, "sites": [["Hf", "4g", 0, 0.2489, 0], ["Hf", "8l", 0, 0.2507, 0.3339], ["Ni", "2b", 0, 0.5, 0.5], ["Ru", "2c", 0.5, 0.5, 0], ["Ru", "4i", 0, 0, 0.1664], ["Ru", "4j", 0.5, 0, 0.3336]], "relaxed_in": "r²SCAN", "starting_structure": "a calculated one from the Alexandria database"}, "ground_state": {"method": "r²SCAN", "program": "our DFT code", "energy_above_hull_meV_per_atom": 43, "magnetic_order": "antiferromagnetic"}, "run_times": {"this_property": ["Our DFT code, r²SCAN single point with Bader charges (24 atoms, 240 k-points, spin-polarised): 3.0 min on 16 vCPUs (Intel Xeon)."]}}